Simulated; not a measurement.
{"formula": "Ba3Pa2PuN6", "space_group": "C2/m", "property": "magnetic ground state among collinear orders", "method": {"name": "r²SCAN", "program": "dft", "known_error": "On compounds of Ce, Yb and the actinides in our tests, it told rightly whether a magnet has a net moment or is an antiferromagnet in 29 of 41, and gave moments to 30 of 43 that have no magnetic order."}, "notes": ["The moments are spins alone, and a site's is that within a sphere whose radius is about 0.4 of its atom's shortest bond.", "A label such as Ba2 counts that element's sites, in the structure's order.", "The values with spin–orbit coupling rest on a further run, with no atom moved and the spins started along c. All the others leave it out. A small change in an actinide's spin doesn't show that the coupling matters little.", "Few compounds of Pa have been made, so a missing competing phase is likelier than usual.", "A partly filled 5f shell has several states in r²SCAN, and a calculation can end in one that is up to 0.1 eV per atom above the lowest, with another gap and another ranking of the magnetic orders. In our tests, r²SCAN's volumes for metals with moments on plutonium ran from 6% too small to 10% too large.", "The moments on plutonium are the spins alone, without the orbital moment, which opposes the spin and is usually as large or larger. The real moments on plutonium, and their order, may be quite different, and in many such metals they vanish. With five 5f electrons plutonium's real moment is about 1 μB at most, and with six it is zero, so a larger spin here doesn't mean a larger real moment.", "DFT can miss strong correlation in the 5f bands of protactinium and plutonium, so the real states at the Fermi level may be quite different.", "r²SCAN can give a metal moments that are too large, or that the real one lacks, and can choose the wrong order."], "caution": "Some of these results are doubtful; see the notes after them.", "structure": {"cell": {"a": 16.52, "b": 3.635, "c": 7.659, "beta": 107.43}, "sites": [["Ba", "2a", 0, 0, 0], ["Ba", "4i", 0.3362, 0, 0.6662], ["Pa", "4i", 0.3335, 0, 0.1703], ["Pu", "2c", 0, 0, 0.5], ["N", "4i", 0.1571, 0, 0.6312], ["N", "4i", 0.1838, 0, 0.0389], ["N", "4i", 0.4765, 0, 0.2747]], "relaxed_in": "r²SCAN", "starting_structure": "a calculated one from the Alexandria database"}, "values": {"magnetic_order": "antiferromagnetic", "kind_of_order_is_decided_in_this_method": true, "net_moment_μB_per_formula_unit": 0.0, "site_moments_μB": {"Ba2": [0.03, -0.03], "Pu": [4.12, -4.12], "N1": [0.04, -0.04], "N3": [0.08, -0.08]}, "with_spin_orbit": {"sizes_of_spin_moments_μB": {"Pu": 3.9}}, "without_it_on_the_same_k_points": {"sizes_of_spin_moments_μB": {"Pu": 4.12}}, "list_of_orders": [{"order": "spins opposed in none of the Pu–Pu pairs at 3.64 Å, all at 7.66 Å and none at 8.45 Å", "energy_meV_per_magnetic_atom": -11.8}, {"order": "the ground state's order (spins opposed in none of the Pu–Pu pairs at 3.64 Å, all at 7.66 Å and all at 8.45 Å)", "energy_meV_per_magnetic_atom": -11.7}, {"order": "spins opposed in none of the Pu–Pu pairs at 3.64 Å, none at 7.66 Å and all at 8.45 Å", "energy_meV_per_magnetic_atom": -2.7}, {"order": "parallel spins", "energy_meV_per_magnetic_atom": 0}, {"order": "spins opposed in all of the Pu–Pu pairs at 3.64 Å, all at 7.66 Å and half at 8.45 Å", "energy_meV_per_magnetic_atom": 31}]}, "ground_state": {"method": "r²SCAN", "program": "dft", "energy_above_hull_meV_per_atom": 0}, "notes_on_the_results": {"notes": ["By their coarse meshes of k-points, the list's energies can be several meV off.", "Spins are parallel out to 7.27 Å, and opposed in all of the Pu–Pu pairs at 7.66 Å and in all at 8.46 Å.", "This is the lowest state found from seven collinear starts. The list's distances and energies, per Pu, are from rougher runs with fewer k-points, on the structure relaxed from parallel spins. With the two compared states relaxed and with the full k-points, this state lies 8.3 meV per Pu below parallel spins. The order that is lowest in the list has no final run to set against this one, so the pattern of the opposed spins is in doubt. The list leaves out further states, from +9.1 up."]}}